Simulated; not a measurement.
{"formula": "Cd", "space_group": "P6_3/mmc", "property": "Seebeck coefficient against doping and temperature", "of": {"carriers": "holes"}, "method": {"name": "Boltzmann equation at a constant relaxation time, on r²SCAN's bands with spin–orbit coupling", "program": "The DFT code and BoltzTraP2 26.3.1", "known_error": "In our tests on six undoped semimetals at 300 K, it had the wrong sign in four, and missed the measured coefficients by 9 to 177 μV/K. In later tests with the DFT code on ScAs and WSi₂, whose bands overlap by over 1 eV, it had the right signs, and missed their small coefficients by up to 7 μV/K. Our only test on a doped crystal whose bands overlap by over 0.1 eV in r²SCAN was Cu₃SbSe₄, which is really a semiconductor, and there it missed measured coefficients by up to 340 μV/K."}, "notes": ["Each mass is that of one parabolic band with as many holes and the same conductivity or Seebeck coefficient. Those are of the holes alone, and count the undoped crystal's own among them.", "The values without an axis are for grains of all orientations side by side.", "While one sign of carrier conducts, the coefficient depends on how the relaxation time changes with energy, and not on its length. The second set of values has scattering in proportion to the density of states, which in doped crystals missed measurements by more, nearly always falling short, and sometimes had the wrong sign. Among undoped semimetals it had the measured sign in CoSi, NbP, NbAs, TaAs and ScAs, but on r²SCAN's bands not in Fe₂VAl.", "Doping only moves the Fermi level in the static crystal's bands, which is crude at 10²¹ per cm³. Phonon drag and polarons are left out, and whether the crystal can be so doped or so heated isn't calculated."], "caution": "Some of these results are doubtful; see the notes after them.", "values": {"seebeck_coefficient_microvolt_per_K": null}, "structure": {"cell": {"a": 2.956, "c": 5.846}, "sites": [["Cd", "2c", "1/3", "2/3", 0.25]], "relaxed_in": "r²SCAN", "starting_structure": "a measured one from the Crystallography Open Database"}, "ground_state": {"method": "r²SCAN", "program": "dft", "energy_above_hull_meV_per_atom": 0, "magnetic_order": "none"}, "notes_on_the_results": {"notes": ["The interpolation misses further points by about 22 meV and puts a band edge 158 meV beyond every calculated level, which is more than our check allows. So the figures are only a guide, and aren't counted as this crystal's values.", "The undoped crystal's own electrons and holes change the coefficient by 10 μV/K or more up to 10²¹ per cm³ at 300 K, up to 10²¹ at 600 K and up to 10²¹ at 900 K, and the second set's often at heavier doping and lower temperature too. Those values hang on the overlap, and on giving electrons and holes the same relaxation time. r²SCAN can close a real gap.", "The bands have an overlap of 4.60 eV, against an overlap of 4.60 eV without spin–orbit coupling. A narrow gap or an overlap can change much with the method, and these results with it.", "Within 0.3 eV of their top, the valence bands have maxima at a point near k = (0.28, 0.28, 0) (6 valleys), at H (2 valleys, 0.15 eV lower) and at a point near k = (0.32, 0.32, 0.38) (10 valleys, 0.29 eV lower). Here k is in the reciprocal axes of the conventional cell. Valleys with a barrier of under 15 meV between them count as one.", "BoltzTraP2 interpolated the bands from 576 k-points that symmetry leaves distinct, and misses further points in and around the overlap by about 22 meV.", "If the real crystal has a gap, even HSE06 may leave it too narrow or closed, since the structure was relaxed without one, which can move the bonds that set it.", "The undoped values hang on the overlap, and the coefficient above all on the assumption that electrons and holes have the same relaxation time. At 300, 600 and 900 K the two sets disagree even in its sign, so the bands alone don't settle it.", "The highest power factor is sought among the dopings of 10¹⁷ to 10²¹ per cm³ that give the coefficient the carriers' own sign, and leave the Fermi level within 0.5 eV of the overlap. At 300, 600 and 900 K it is still rising at one of those limits. At 300, 600 and 900 K its coefficient is under 100 μV/K in size, so the carriers' own conduction of heat would leave a poor thermoelectric."]}, "run_times": {"this_property": ["r²SCAN+SOC single point with band energies, 3 runs (2 atoms, 1,372 k-points): from 11 s (bands at 84 k-points) to 26 s (bands at 247 k-points) on 4 vCPUs (Intel Xeon), summing to 63 s.", "BoltzTraP2, band interpolation and Boltzmann transport (2 atoms, 6 bands, 576 irreducible k-points): 18 s on 4 vCPUs (AMD EPYC).", "BoltzTraP2, band interpolation and search for valleys (2 atoms, 6 bands, 576 irreducible k-points): 11 s on 4 vCPUs (AMD EPYC).", "Together these used 6.1 vCPU-minutes."]}}